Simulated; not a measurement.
{"formula": "BaHgO2", "space_group": "R-3m", "property": "large polarons", "method": {"name": "r²SCAN, by Fröhlich's model and Feynman's solution of it, from the band masses, the Born charges and the vibrations at Γ", "program": "dft", "known_error": "In our tests on six simple semiconductors and halides, the electrons' coupling lay within 20% of the value that follows from measurements in five (listed by Devreese, arXiv:cond-mat/0004497) and was half of it in CuCl (whose measured phonon we took from memory), and holes, edges of d or f bands and compounds of Pb, Bi or Po weren't tested."}, "notes": ["Spin–orbit coupling is left out. Where an edge is made of the levels of Hg, other than s levels, it can change that carrier's mass severalfold, and the other values change with the mass.", "Masses are in electron masses, at the polar phonons' energy from each band edge, and α is the Fröhlich coupling. The model leaves out short-range forces, which can trap a carrier whatever its α.", "Here k is in the reciprocal vectors of the cell that is given.", "The remaining notes are on the crystal's structure and ground state.", "The gap in r²SCAN is typically 20 to 30% too narrow, by our tests."], "caution": "The crystal's structure or ground state is in some doubt; see the notes after the results.", "values": {"electron_frohlich_coupling": 2.83, "electron_polaron_binding_meV": 101, "electron_polaron_mass_m_e": 1.2, "hole_frohlich_coupling": 4.51, "hole_polaron_binding_meV": 166, "hole_polaron_mass_m_e": 5.6, "mean_longitudinal_polar_phonon_meV": 35}, "structure": {"cell": {"a": 4.125, "c": 19.403}, "sites": [["Ba", "3a", 0, 0, 0], ["Hg", "3b", 0, 0, 0.5], ["O", "6c", 0, 0, 0.3988]], "relaxed_in": "r²SCAN", "starting_structure": "a calculated one from the Materials Project"}, "ground_state": {"method": "r²SCAN", "program": "dft", "energy_above_hull_meV_per_atom": 0, "magnetic_order": "none"}, "notes_on_the_results": {"notes": ["ε∞ is 3.43 and ε₀ is 7.90, and 1/ε∞ − 1/ε₀, as a mean over directions, is 0.167. The longitudinal polar modes that screen most lie between 11 and 83 meV. One mean stands for them only roughly.", "Electrons, at Γ: the conductivity mass is 0.64, and α uses ⟨√m⟩² = 0.65. Summed over the polar modes, α is 2.83, and with a mean phonon of 34 meV the length √(ħ/2mω) is 13.1 Å. The polaron is bound by 101 meV, and its mass is 1.2.", "Holes, at the zone-boundary point k = (0.5, 0, 0.5): the conductivity mass is 1.5, and α uses ⟨√m⟩² = 1.6. Summed over the polar modes, α is 4.51, and with a mean phonon of 34 meV the length √(ħ/2mω) is 8.2 Å. The polaron is bound by 166 meV, and its mass is 5.6. With the band's anisotropy, the coupling adds to the polaron's mass, to first order, as α = 5.15 would in a round band. By direction and band, the masses run from about 0.81 to 6.1 or more, so one mass stands for them only roughly. Another valley at the zone-boundary point k = (0, 0, 1.5), 0.08 eV further from the gap, is left out.", "Each band within 0.12 eV of an edge is calculated out to 0.4 Å⁻¹ from it, and interpolated smoothly between the calculated directions. The conductivity mass is from the carriers' mean squared speed in those bands, by Boltzmann's weights. Their kT is set to two fifths of the phonons' energy, so that a parabolic band's current would be carried at that energy.", "For the coupling and the range of masses, a band is taken as a parabola in each direction, which understates α and the polaron's mass where it flattens further out. Where it doesn't reach the phonons' energy, the parabola is fitted where it comes nearest to that, and is rough. In the coupling, a split-off band counts by its Boltzmann factor at 300 K, or is left out if it's over 0.04 eV away and flat in some direction. A polaron's mass is the conductivity mass times the factor that Feynman's whole solution gives for the ellipsoid that best fits its band.", "The remaining notes are on the crystal's structure and ground state.", "Only estimates put some other structures of this formula higher, so one may still be lower. They rest partly on a stored DFT result in the DFT code's r²SCAN+rVV10, shifted by a fit to the scale of the DFT code's r²SCAN, and partly on structures that a learned potential relaxed, and DFT didn't."]}, "run_times": {"this_property": ["r²SCAN DFPT Γ-point phonons, permittivity and Born charges with their ground state (4 atoms, 108 k-points, further k-points of its own for the field's response): 19 s on 4 vCPUs (AMD EPYC).", "r²SCAN single point with band energies, 5 runs (4 atoms, 108 k-points): from 4 s (bands at 3 k-points) to 11 s (bands at 56 k-points) on 4 vCPUs (AMD EPYC), summing to 32 s.", "r²SCAN single point with band energies (4 atoms, 108 k-points, bands at 169 k-points): 11 s on 4 vCPUs (Intel Xeon).", "Together these used 4.1 vCPU-minutes."]}}